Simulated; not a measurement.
{"formula": "C10H8CdN6S2", "space_group": "Cmce", "property": "point defect", "of": {"defect": "H vacancy", "site": ["H", "16g", 0.1102, 0.1991, 0.0596]}, "method": {"name": "r²SCAN+rVV10 supercell at one k-point, searched from several starting structures in PBEsol, corrected for its size, and set against HSE06's band edges", "program": "VASP 6.6.1, with our DFT code for the band edges and the permittivity, and pydefect 0.10.1 for the correction"}, "notes": ["The remaining notes are on the crystal's structure and ground state.", "The gap in r²SCAN+rVV10 is typically 20 to 30% too narrow, by our tests."], "caution": "Some of these results are doubtful; see the notes after them.", "structure": {"cell": {"a": 9.979, "b": 14.988, "c": 8.576}, "sites": [["Cd", "4a", 0, 0, 0], ["C", "8e", 0.25, 0.0363, 0.25], ["C", "8e", 0.25, 0.2147, 0.25], ["C", "8f", 0, 0.1217, 0.6983], ["C", "16g", 0.1719, 0.1665, 0.1468], ["N", "8f", 0, 0.1167, 0.8363], ["N", "16g", 0.1687, 0.0772, 0.1501], ["H", "8e", 0.25, 0.2868, 0.25], ["H", "8e", 0.25, 0.4639, 0.25], ["H", "16g", 0.1102, 0.1991, 0.0596], ["S", "8f", 0, 0.1307, 0.5114]], "relaxed_in": "r²SCAN+rVV10", "starting_structure": "a measured one from the Crystallography Open Database"}, "values": {"host_band_gap_eV": 3.15, "stable_charges": [1, -1], "transition_levels": [{"charges": "+1/-1", "above_valence_band_eV": 1.64, "below_conduction_band_eV": 1.51}], "formation_energy_with_fermi_level_at_valence_band_top_eV": {"+1": 0.2, "0": 2.34, "-1": 3.49}, "formation_energy_with_fermi_level_in_mid_gap_eV": 1.78, "growth_for_these_energies": {"chemical_potentials_from_elements_at_0_K_eV": {"H": -0.48}, "in_equilibrium_with": ["the phases into which the crystal would decompose, in its place", "elemental C", "solid C₃H₆N₆", "solid (NH₄)₂S₅ from the Materials Project", "solid (NH₄)₂S from OQMD"]}}, "ground_state": {"method": "r²SCAN+rVV10", "program": "our DFT code", "energy_above_hull_meV_per_atom": 245, "magnetic_order": "none"}, "notes_on_the_results": {"notes": ["Charges from +3 to −1 were calculated, in a supercell of 108 atoms whose images lie 10.0 Å apart. There, at one mean-value k-point, away from Γ, VASP relaxed ten defect structures with PBEsol, and then, with r²SCAN+rVV10, the best at each charge that the defect held. A relaxation stops, often at its first step in the second functional, once it is predicted to gain under 4 meV more in the first or 8 meV in the second, and that gain is counted. One that runs out of steps may have up to 50 meV left. The size correction (after Kumagai and Oba) uses a static permittivity of 3.8 to 5.2 by axis. Of two sites it is on the one that is lowest at a charge of +1, by 2.69 eV in PBEsol. Its other charges were started only there, and on another site its levels may differ.", "Aligned by the mean electrostatic potential, HSE06's valence-band top lies 0.41 eV below r²SCAN+rVV10's, and its conduction-band bottom 0.47 eV above r²SCAN+rVV10's, whose gap is 2.28 eV with the supercell's settings. Unless it is said below, a deep level stays put while those edges move, so its depth changes by that edge's shift.", "The level (+1/−1) takes more than one electron at once (negative U), and there the charge 0 lies 0.50 eV higher.", "At a charge of +1, one S atom nearby moves 1.8 Å towards the site, and then has 2 C at 1.66 to 1.80 Å. At a charge of −1, one H atom nearby moves 1.5 Å, and then has 1 C at 1.08 Å, while one other H atom moves 1.1 Å towards the site, and two C have formed a bond of 1.55 Å.", "By these energies the crystal can't form from H₂ and N₂ at 1000 K and 1 bar (−0.71 eV for H and −1.03 eV for N), so, of the growths that its competing phases allow, the one that needs the least of those gases is taken, whether or not it is the best. These energies put the crystal 245 meV per atom above its competing phases of other formulas, so it is taken as level with them, which narrows the chemical potentials' range or fixes them.", "It didn't settle on every site, so a lower one may have been missed.", "No growth is in equilibrium with so unstable a crystal. Its own atoms' chemical potentials are on average 0.24 eV higher than those that are used, and one element's may be many times that, which would shift the formation energies, but not the levels.", "Only the nearest neighbours are listed, so longer bonds may be left out. HSE06 often makes so wide a gap too narrow, by a few tenths of an eV or, in the widest, by over 2 eV, so levels may lie further from one edge or both than is given, and one just inside the true gap may be missed. The edges' error also passes into the formation energies of charged states, and of those with a shallow or localised carrier.", "The remaining notes are on the crystal's structure and ground state.", "Its volume ends 6% smaller than in the measured structure from which it began. The calculation leaves out thermal and zero-point expansion."], "on_the_method": {"known_error": "This sort of defect wasn't checked systematically, but donors' levels deeper than 0.1 eV were 0.4 eV from measured ones on average, and anion vacancies' 0.6 eV; formation energies were 0.5 eV off for Schottky and Frenkel pairs, nearly all in halides, and a like calculation of neutral oxygen vacancies was 0.8 eV off."}}, "run_times": {"this_property": ["Our DFT code, r²SCAN single point (54 atoms, 16 k-points): 23 s on 4 vCPUs (AMD EPYC).", "Our DFT code, r²SCAN single point (54 atoms, 72 k-points): 13 s on 16 vCPUs (AMD EPYC).", "Our DFT code, r²SCAN single point with band energies, 3 runs (54 atoms, 16 k-points): from 12 s (bands at 14 k-points) to 21 s (bands at 59 k-points) on 16 vCPUs (AMD EPYC), summing to 50 s.", "Our DFT code, HSE06 single point with band energies (54 atoms, 3×3×3 k-mesh, bands at 4 k-points): 5.0 min on 32 vCPUs (Intel Xeon).", "Our DFT code, r²SCAN single point with band energies (54 atoms, 36 k-points, bands at 4 k-points): 11 s on 16 vCPUs (AMD EPYC).", "Our DFT code, r²SCAN DFPT Γ-point phonons, permittivity and Born charges with their ground state (54 atoms, 36 k-points, further k-points of its own for the field's response): 1.7 min on 16 vCPUs (AMD EPYC).", "pydefect, finite-size charge corrections, 8 runs: 2 to 3 s each on 4 vCPUs, summing to 18 s.", "Its runs, timed or not, include those on the perfect crystal, and any on an element, but not those behind its hull of competing phases."]}}